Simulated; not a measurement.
{"formula": "CaZrV2O7", "space_group": "C2", "property": "orbital make-up of the electronic states", "method": {"name": "r²SCAN+U (U = 1 eV on V), with Löwdin's projections of the states", "program": "our DFT code", "known_error": "In our tests on eleven compounds of Cr to Ni, VASP's U, which acts on other orbitals than our DFT code's, gave the d states 1 to 9 points more of the valence edge, in one made the lowest empty state another band's, and moved the d states' centre up by up to 0.4 eV and the anion's p down by up to 0.6 in the five where those were compared, while another choice of orbitals often changes a share by 10 to 60% of itself."}, "notes": ["Our DFT code projects the states on free atoms' orbitals, made orthogonal by Löwdin's method, and our own script averages over energy, so counts and shares are approximate.", "A shell's centre is the mean energy of the middle 80% of its filled states, over all its element's atoms, and its marks are the means around their 10% and 90% points. Its count includes its share of the bonds, so a formally empty shell has one too.", "What a shell has below the lowest energy that is counted, as in the 2s bands of N, O and F, is left out, so its count can be short.", "Energies are from the valence-band top, and states are counted down to −12 eV. A shell may have gaps between its marks, so its centre is a mean and needn't be a level. Weight in a distant band can pull a mark far out, and the centre too.", "The U lowers the filled states of the shell that it acts on and raises the empty ones, so these figures depend on its size.", "The shares of the highest filled and the lowest empty state are means over any states that are degenerate with them. Those within 0.3 eV can differ, since a flatter band nearby can outweigh that state.", "The rest of the states lies in shells that aren't named, such as most elements' outer s, or in no orbital, as between the atoms. Most metals' empty p shells aren't projected on, so their neighbours' counts and shares take in part of that weight.", "The empty d shell of Ca is projected on for the shares, and not for the counts.", "The d shell of Ca is wide enough to take in part of the neighbours' states, so its weight in the filled states can be too high.", "The remaining notes are on the crystal's structure and ground state.", "r²SCAN+U can choose the wrong magnetic order, or give one to a crystal that really has none.", "A U can give moments to a compound with one d electron that really has none, as it does the metal SrVO₃, and VO₂, whose ions really pair."], "caution": "The crystal's structure or ground state is in some doubt; see the notes after the results.", "structure": {"cell": {"a": 6.618, "b": 9.144, "c": 5.087, "beta": 100.35}, "sites": [["Ca", "2a", 0, 0, 0], ["Zr", "2a", 0, 0.6185, 0], ["V", "4c", 0.2434, 0.3058, 0.4042], ["O", "2b", 0, 0.2854, 0.5], ["O", "4c", 0.0838, 0.7973, 0.2754], ["O", "4c", 0.2049, 0.4712, 0.2105], ["O", "4c", 0.247, 0.6443, 0.7958]], "relaxed_in": "r²SCAN+U (U = 1 eV on V)", "starting_structure": "a calculated one from the Open Quantum Materials Database"}, "values": {"filled_shells": {"Zr 4d": {"electrons_per_atom": 1.7, "centre_eV": -5.36, "lower_mark_eV": -6.1, "upper_mark_eV": -3.4}, "V 3d": {"electrons_per_atom": 3.0, "centre_eV": -4.16, "lower_mark_eV": -6.1, "upper_mark_eV": -0.2}, "O 2p": {"electrons_per_atom": 5.0, "centre_eV": -4.42, "lower_mark_eV": -6.0, "upper_mark_eV": -2.9}}, "shares_within_0.3_eV_of_the_valence_band_top_percent": {"V 3d": 71, "O 2p": 24, "Zr 4d": 2, "Ca 3d": 1, "the rest": 2}, "shares_within_0.3_eV_of_the_conduction_band_bottom_percent": {"V 3d": 68, "O 2p": 20, "Zr 4d": 7, "Ca 3d": 1, "the rest": 4}, "shares_of_the_highest_filled_state_percent": {"V 3d": 70, "O 2p": 27, "Zr 4d": 1, "the rest": 2}, "shares_of_the_lowest_empty_state_percent": {"V 3d": 67, "O 2p": 14, "Zr 4d": 13, "Ca 3d": 2, "the rest": 4}, "other_spins_edge_below_the_valence_band_top_eV": 2.4, "other_spins_edge_above_the_conduction_band_bottom_eV": 0.94, "top_and_bottom_have_opposite_spins": false}, "ground_state": {"method": "r²SCAN+U", "program": "our DFT code", "energy_above_hull_meV_per_atom": 92, "magnetic_order": "ferromagnetic", "kind_of_order_is_decided_in_this_method": false}, "notes_on_the_results": {"notes": ["The remaining notes are on the crystal's structure and ground state.", "The crystal's relaxation moved far from the starting structure.", "The magnetic order is undecided, since the lowest states are too close to rank with confidence.", "The gap depends on the order: in r²SCAN+U and on the same k-points, another state, with opposed spins and no net moment, has a gap that is 0.23 eV wider.", "The electrons with a U may settle in several states, and this is the lowest that a search found in this cell."]}, "run_times": {"this_property": ["Our DFT code, r²SCAN+U single point with density of states, 2 runs (11 atoms, 6×6×6 k-mesh, 11×11×11 k-mesh for the density of states, spin-polarised): 80 to 87 s each on 16 vCPUs (AMD EPYC).", "Of these, the runs added for the analysis of the shells (methods run: r²SCAN+U) used 23 vCPU-minutes.", "Of these, the runs added for the analysis of the band edges (methods run: r²SCAN+U) used 21 vCPU-minutes.", "A calculation may also rest on runs that weren't added for it."]}}